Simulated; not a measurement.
{"formula": "CsKNi2Cl8", "space_group": "R-3", "property": "band gap", "method": {"name": "HSE06, without phonons or spin–orbit coupling", "program": "dft", "known_error": "In our tests on 44 magnetic insulators of 3d metals, HSE06 missed the measured gap, mostly an edge of absorption, by 0.7 eV on average, and was usually too wide."}, "notes": ["Whether the gap is direct is judged in the zone of the magnetic cell, which is twice as large as the crystal's primitive cell and folds its bands.", "Excitations within a partly filled d shell can absorb light far below this gap.", "The remaining notes are on the crystal's structure and ground state.", "r²SCAN+U+rVV10 can choose the wrong magnetic order, or give one to a crystal that really has none."], "structure": {"cell": {"a": 6.591, "c": 27.989}, "sites": [["Cs", "3a", 0, 0, 0], ["K", "3b", 0, 0, 0.5], ["Ni", "6c", 0, 0, 0.2557], ["Cl", "6c", 0, 0, 0.3326], ["Cl", "18f", 0.0009, 0.3906, 0.4369]], "relaxed_in": "r²SCAN+U+rVV10 (U = 2.4 eV on Ni)", "starting_structure": "a calculated one from the Alexandria database"}, "values": {"band_gap_eV": 2.7, "gap_type": "indirect", "least_direct_gap_eV": 2.73, "sizes_of_the_largest_moments_within_atomic_spheres_μB": {"Ni": 1.91, "Cl": 0.19}}, "ground_state": {"method": "r²SCAN+U+rVV10", "program": "dft", "energy_above_hull_meV_per_atom": 178, "band_gap_eV": 1.62, "magnetic_order": "antiferromagnetic"}, "run_times": {"this_property": ["HSE06 single point with band energies (24 atoms, 12 k-points, bands at 7 k-points, spin-polarised): 1.9 min on 32 vCPUs (Intel Xeon)."]}}